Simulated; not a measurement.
{"formula": "C10H10V", "space_group": "P2_1/c", "property": "refractive index and optical absorption", "method": {"name": "r²SCAN+rVV10 by independent particles, moved to HSE06's gap, without excitons, local fields, phonons or spin–orbit coupling", "program": "dft", "known_error": "We have no test on magnets, and in our tests on 54 other crystals with direct gaps over 1.2 eV, it missed the refractive index measured below the gap by 3% on average."}, "notes": ["In a magnet one shift for all transitions is crude, and those within an ion's own shell, which colour many such crystals, are missing.", "HSE06 can open a false gap in a magnetic chalcogenide, pnictide or intermetallic compound of V, Cr, Fe, Co or Ni that is really a metal, or make a real gap far too wide: in one of our tests three times the measured one.", "The onsets share the error of HSE06's gap. In our tests on 44 magnetic insulators of 3d metals, HSE06 missed the measured gap, mostly an edge of absorption, by 0.7 eV on average, and was usually too wide.", "The remaining notes are on the crystal's structure and ground state.", "Without a U, the gap in r²SCAN+rVV10 of a compound with moments on an open d shell can be several times too narrow.", "r²SCAN+rVV10 can choose the wrong magnetic order, or give one to a crystal that really has none."], "structure": {"cell": {"a": 5.545, "b": 8.274, "c": 9.905, "beta": 120.5}, "sites": [["V", "2a", 0, 0, 0], ["C", "4e", 0.0682, 0.1956, 0.1758], ["C", "4e", 0.1094, 0.2365, 0.5572], ["C", "4e", 0.2749, 0.0744, 0.2544], ["C", "4e", 0.3422, 0.1844, 0.063], ["C", "4e", 0.4441, 0.0675, 0.1847], ["H", "4e", -0.018, 0.1436, 0.4749], ["H", "4e", 0.0917, 0.7297, 0.298], ["H", "4e", 0.2984, -0.0004, 0.3499], ["H", "4e", 0.4238, 0.207, 0.9863], ["H", "4e", 0.3834, 0.0147, 0.783]], "relaxed_in": "r²SCAN+rVV10", "starting_structure": "a measured one from the Crystallography Open Database"}, "values": {"refractive_index_at_long_wavelengths": 1.77, "electronic_permittivity": 3.15, "refractive_index_at_589_nm": 1.81, "refractive_index_at_589_nm_by_polarisation": {"at 4° from a": 1.8, "along b": 1.81, "nearly perpendicular to the ab plane": 1.81}, "birefringence_at_long_wavelengths": 0.009, "birefringence_at_589_nm": 0.013, "abbe_number": 32, "onset_of_direct_absorption_at_1_per_μm_eV": 3.91, "onset_above_band_gap_eV": 0.11, "onset_of_direct_absorption_at_10_per_μm_eV": 5.65, "direct_absorption_at_589_nm_per_μm": 0, "efficiency_of_an_ideal_solar_cell_0.5_μm_thick_by_direct_absorption_percent": 0.1}, "ground_state": {"method": "r²SCAN+rVV10", "program": "dft", "energy_above_hull_meV_per_atom": 197, "magnetic_order": "antiferromagnetic"}, "notes_on_the_results": {"notes": ["Every transition is moved up by 1.51 eV, which makes the least direct gap 3.81 eV, as in HSE06. That is also its band gap.", "The transition across r²SCAN+rVV10's least direct gap is weak: its Kane energy 2|p|²/m is 0.01 eV, as a mean over polarisations. That is summed over the 3 transitions within about 0.03 eV of the lowest. The first transition at that point whose mean Kane energy is 1 eV or more lies 1.98 eV higher.", "The polarisations' onsets lie close together: their spread, from where one reaches 1 per μm to where all do, is 0.05 eV.", "Up to 11 eV, the mean ε₂, smoothed by 0.1 eV, has peaks of 0.22 at 4.0 eV, 4.9 at 5.9 eV, 4.3 at 7.1 eV and 5.7 at 8.5 eV.", "The remaining notes are on the crystal's structure and ground state.", "Its volume ends 6% smaller than in the measured structure from which it began. The calculation leaves out thermal and zero-point expansion."]}, "run_times": {"this_property": ["HSE06 single point with band energies (84 atoms, 18 k-points, bands at 6 k-points, spin-polarised): 1.7 min on 32 vCPUs (AMD EPYC).", "r²SCAN+rVV10 single point with independent-particle optics (84 atoms, 60 k-points, 30-point k-mesh for the optics, 341 bands, k·p interpolation between the k-points, spin-polarised): 4.4 min on 16 vCPUs (Intel Xeon).", "r²SCAN+rVV10 single point with independent-particle optics (84 atoms, 60 k-points, 1 k-point for the optics, 127 empty bands, spin-polarised): 95 s on 16 vCPUs (Intel Xeon).", "Together these used 2.5 vCPU-hours."]}}